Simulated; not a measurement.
{"formula": "Sc3As2P", "space_group": "P-3m1", "property": "band gap", "method": {"name": "HSE06, without phonons or spin–orbit coupling", "program": "dft", "known_error": "In our tests HSE06 closed several narrow gaps, of up to 0.3 eV, and an optical one of 0.75 eV. A zero can also be false where the real crystal has a lower symmetry."}, "structure": {"cell": {"a": 3.833, "c": 9.395}, "sites": [["Sc", "1a", 0, 0, 0], ["Sc", "2d", "1/3", "2/3", 0.3397], ["As", "2d", "1/3", "2/3", 0.8308], ["P", "1b", 0, 0, 0.5]], "relaxed_in": "r²SCAN", "starting_structure": "a calculated one from the Open Quantum Materials Database"}, "values": {"band_gap_eV": 0.0}, "ground_state": {"method": "r²SCAN", "program": "dft", "energy_above_hull_meV_per_atom": 3, "band_gap_eV": 0.0, "magnetic_order": "none"}, "run_times": {"this_property": ["HSE06 single point with band energies (6 atoms, 144 k-points, bands at 1 k-point): 12 s on 16 vCPUs (AMD EPYC)."]}}